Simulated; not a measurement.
{"formula": "C12H10Cu3N36O2", "space_group": "P-1", "property": "magnetic ordering temperature, exchange couplings and magnons", "method": {"name": "r²SCAN+rVV10 fit to collinear orders' energies, with a classical Monte Carlo", "program": "The DFT code and UppASD 6.0.2", "known_error": "Our tests had too few crystals with such spins to give its error."}, "notes": ["These values belong to the calculated collinear order, which may well not be the real one, and another order would have others.", "The couplings are from the energies of collinear orders, with the relaxed crystal held. 15 runs were made, in cells of up to 126 atoms. The k-meshes have 8 to 18 points.", "This fit gave KCuF₃ five times its measured temperature, so with spins on Cu its temperatures may be far too high.", "The Curie–Weiss temperature is much rougher than an ordering temperature, and can have the wrong sign where couplings compete.", "A coupling's neighbours are the number of such pairs that an atom of its first site has, on average.", "With the same couplings, quantum spins S would have mean-field and Curie–Weiss temperatures (S + 1)/S times as large as these classical ones.", "An element's sites are numbered as they come in the structure.", "The remaining notes are on the crystal's structure and ground state.", "r²SCAN binds monovalent Cu in oxides too weakly against divalent Cu and the metal, by about 0.1 eV for each Cu atom in our test against measurement. So it makes Cu₂O unstable against CuO and Cu, though the real one is stable.", "Without a U, the gap in r²SCAN+rVV10 of a compound with moments on an open d shell can be several times too narrow.", "r²SCAN+rVV10 can choose the wrong magnetic order, or give one to a crystal that really has none."], "caution": "Some of these results are doubtful; see the notes after them.", "structure": {"cell": {"a": 6.278, "b": 7.895, "c": 13.385, "alpha": 73, "beta": 83.78, "gamma": 75.66}, "sites": [["Cu", "1a", 0, 0, 0], ["Cu", "2i", 0.1261, 0.1296, 0.227], ["C", "2i", 0.0314, 0.3789, 0.3633], ["C", "2i", 0.2073, 0.0749, 0.4729], ["C", "2i", 0.3289, 0.7404, 0.2641], ["C", "2i", 0.34, 0.8117, 0.4304], ["C", "2i", 0.3641, 0.8232, 0.594], ["C", "2i", 0.3841, 0.8204, 0.7716], ["O", "2i", 0.1511, 0.2463, 0.9994], ["N", "2i", 0.0303, 0.3514, 0.2695], ["N", "2i", 0.0646, 0.4498, 0.6381], ["N", "2i", 0.0735, 0.4862, 0.7921], ["N", "2i", 0.1112, 0.2546, 0.4538], ["N", "2i", 0.1278, 0.3701, 0.7373], ["N", "2i", 0.1861, 0.861, 0.8172], ["N", "2i", 0.2016, 0.853, 0.1134], ["N", "2i", 0.2141, 0.8928, 0.2033], ["N", "2i", 0.2232, 0.9213, 0.8954], ["N", "2i", 0.2374, 0.9889, 0.3969], ["N", "2i", 0.2657, 0.9991, 0.5716], ["N", "2i", 0.3023, 0.686, 0.1199], ["N", "2i", 0.3844, 0.6115, 0.2143], ["N", "2i", 0.3859, 0.7046, 0.3646], ["N", "2i", 0.4066, 0.7215, 0.5269], ["N", "2i", 0.4327, 0.7396, 0.6915], ["N", "2i", 0.4311, 0.916, 0.8986], ["N", "2i", 0.4627, 0.1477, 0.1793], ["H", "2i", 0.1034, 0.3058, 0.5167], ["H", "2i", 0.1127, 0.3492, -0.0625], ["H", "2i", 0.31, 0.2074, 0.9956], ["H", "2i", 0.468, 0.5742, 0.3987], ["H", "2i", 0.4927, 0.3991, 0.2831]], "relaxed_in": "r²SCAN+rVV10", "starting_structure": "a measured one from the Crystallography Open Database"}, "values": {"curie_temperature_K": null, "mean_field_temperature_K": 27, "curie_weiss_temperature_K": -36, "model_keeps_the_order": null, "magnon_bandwidth_meV": null, "mean_spins_with_what_they_induce_μB": {"Cu1": 1.0, "Cu2": 1.0}, "chief_couplings": [{"pair": "Cu1–Cu2", "distance_Å": 3.69, "neighbours": 2, "spins": "opposed", "J_meV": -3.46}, {"pair": "Cu1–Cu2", "distance_Å": 5.98, "neighbours": 2, "spins": "opposed", "J_meV": -2.36}, {"pair": "Cu1–Cu2", "distance_Å": 6.53, "neighbours": 2, "spins": "opposed", "J_meV": 0.01}, {"pair": "Cu2–Cu2", "distance_Å": 6.28, "neighbours": 2, "spins": "parallel", "J_meV": -1.26}]}, "ground_state": {"method": "r²SCAN+rVV10", "program": "dft", "energy_above_hull_meV_per_atom": 225, "magnetic_order": "ferrimagnetic", "kind_of_order_is_decided_in_this_method": false}, "notes_on_the_results": {"notes": ["They are fitted to E = −Σ J e·e over pairs of unit vectors, so a positive J favours parallel spins. There are 7 couplings, out to 7.1 Å, which take in those of longer bonds. Of the couplings, 3 are too small to tell from none, and taken as none. The fit misses the energies by 0.01 meV per spin, where those energies span 7.8 meV per spin.", "All of one atom's couplings add up to: Cu1 +11.6, Cu2 +3.29 meV. In such a sum each counts as positive where it favours this order. In the model, parallel spins lie 7.7 meV per spin above this order, with the structure held.", "Cooled in UppASD, the model ends in a spiral or canted state, 0.01 meV per spin below this order. That gain is 0.3% of the cooled state's energy. In that state the Cu1–Cu2 pairs at 6.53 Å that are opposed in this order have a mean cosine of +1.00. The gain is under twice what the fit misses its own energies by, so it doesn't show which state is really lower.", "In a classical Monte Carlo (UppASD) the cooled state orders at 1.00 K, against 27 K in mean field. Since that state isn't the collinear order that was calculated, only the mean-field figure, which is nearly the same for both, is given as a value. In one direction its order has next to no stiffness, since its layers or chains are hardly coupled or since couplings cancel, and a lone layer or chain of such spins never quite orders. So the Monte Carlo's figure is only an estimate: the temperature at which the order spreads across the finite sample that was simulated, or across one of its layers. Whether and where the real crystal orders would depend on its anisotropy and on quantum fluctuations, which are left out. In a ferrimagnet the Curie–Weiss temperature describes only the susceptibility far above the transition, and says little about the transition itself.", "The remaining notes are on the crystal's structure and ground state.", "The magnetic order is undecided, since the lowest states are too close to rank with confidence."]}, "run_times": {"this_property": ["r²SCAN+rVV10 single point, 15 runs (spin-polarised): from 20 s (63 atoms, 18 k-points) to 42 s (126 atoms, 12 k-points) on 16 vCPUs, summing to 8.2 min.", "UppASD, classical Heisenberg Monte Carlo temperature scan with the model's ground state (3 spins and 8 couplings per cell, supercells of some thousands of spins): 56 s on 16 vCPUs (AMD EPYC).", "Together these used 2.4 vCPU-hours."]}}